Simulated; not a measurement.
{"formula": "K4Na2BiP", "space_group": "P-6m2", "property": "band gap", "method": {"name": "HSE06, without phonons or spin–orbit coupling, but for the values that name the coupling", "program": "dft", "known_error": "In our tests on 56 compounds of Tl, Pb or Bi, HSE06 without spin–orbit coupling missed the measured gap by 0.5 eV on average, and was usually too wide."}, "notes": ["The change that spin–orbit coupling makes to the gap is from HSE06 made self-consistent with it.", "In our tests on 16 gaps under 4 eV, HSE06 with the coupling was 0.2 eV narrower than measured on average, and it can be 1 eV narrower in an ionic crystal."], "caution": "Some of these results are doubtful; see the notes after them.", "structure": {"cell": {"a": 5.448, "c": 10.642}, "sites": [["K", "2g", 0, 0, 0.3453], ["K", "2h", "1/3", "2/3", 0.1775], ["Na", "1e", "2/3", "1/3", 0], ["Na", "1f", "2/3", "1/3", 0.5], ["Bi", "1a", 0, 0, 0], ["P", "1d", "1/3", "2/3", 0.5]], "relaxed_in": "r²SCAN+rVV10", "starting_structure": "a calculated one from the Open Quantum Materials Database"}, "values": {"band_gap_eV": 0.49, "gap_type": "direct", "valence_top_at": "Γ", "conduction_bottom_at": "Γ", "least_direct_gap_eV": 0.49, "band_gap_with_spin_orbit_eV": 0.0}, "ground_state": {"method": "r²SCAN+rVV10", "program": "dft", "energy_above_hull_meV_per_atom": 22, "band_gap_eV": 0.4, "band_gap_with_spin_orbit_eV": 0.0, "magnetic_order": "none"}, "notes_on_the_results": {"notes": ["With the coupling, any gap is under 0.05 eV."]}, "run_times": {"this_property": ["HSE06 single point with band energies (8 atoms, 75 k-points, bands at 6 k-points): 60 s on 16 vCPUs (Intel Xeon).", "HSE06+SOC single point (8 atoms, 75 k-points): 2.5 min on 16 vCPUs (Intel Xeon).", "Together these used 56 vCPU-minutes."]}}